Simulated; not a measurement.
{"formula": "Cs2Sb3O(PO4)3", "space_group": "P-1", "property": "lattice thermal conductivity", "of": {"temperature_K": 300}, "method": {"name": "the phonons' Boltzmann equation with three-phonon, four-phonon and isotope scattering, and wave-like tunnelling between branches, on forces from r²SCAN", "program": "The DFT code, phono3py 4.13 and FourPhonon 1.3, with our own scripts for the force constants", "known_error": "In our test of r²SCAN near 300 K on 7 crystals with such strongly damped phonons, it was typically a factor of 1.4 from the measured value, and mostly too low."}, "notes": ["The conductivity is a mean over directions, for the perfect lattice as it is at 0 K, whether or not that survives to this temperature.", "The force constants were fitted to the forces in 142 randomly displaced supercells, with Born charges found by perturbation theory with r²SCAN.", "The strongest bonds set the cubic forces' share, which says little of a loosely held atom.", "The carriers' medians are weighted by the heat that each mode carries, and that of the free path needn't be the product of the other two. These medians follow whichever modes still carry the heat, so more scattering can raise them.", "Branches are counted from the lowest at each wavevector.", "The phonons' mesh has 105 wavevectors, and a listed mode's share of the heat is that of all its equivalent wavevectors together. The modes nearest Γ also stand for the longer waves that the mesh misses, so their shares, and those of the lowest frequencies, depend on the mesh. The four-phonon rates are sampled at random, so the lifetime and share of a mode that is scattered mostly that way can be far off.", "Tunnelling between branches is in the conductivity, and is left out of the shares of the heat and of the medians.", "An element's sites are numbered in the order in which the structure lists them.", "Wavevectors q are in the reciprocal axes of the conventional cell.", "The values leave out spin–orbit coupling.", "The remaining notes are on the crystal's structure and ground state.", "The gap in r²SCAN is typically 20 to 30% too narrow, by our tests."], "caution": "Some of these results are doubtful; see the notes after them.", "values": {"conductivity_W_per_m_K": 0.59, "conductivity_by_axis_W_per_m_K": {"a": 0.53, "b": 0.68, "c": 0.49}, "principal_conductivities_W_per_m_K": [0.45, 0.53, 0.8], "isotopically_pure_conductivity_W_per_m_K": 0.59, "conductivity_in_100_nm_grains_W_per_m_K": 0.57, "conductivity_by_axis_within_one_100_nm_grain_W_per_m_K": {"a": 0.5, "b": 0.64, "c": 0.47}, "frequency_below_which_heat_is_carried_in_100_nm_grains_cm-1": {"50%": 29, "90%": 243}, "percent_of_heat_by_the_lowest_three_branches_in_100_nm_grains": 57, "lattice_thermal_diffusivity_mm2_per_s": 0.35, "isochoric_heat_capacity_MJ_per_m3_K": 1.68, "heat_carriers": {"median_free_path_nm": 6.3, "median_speed_km_per_s": 1.5, "median_lifetime_ps": 4.2, "percent_of_heat_capacity_that_carries_half_the_heat": 0.62}, "frequency_below_which_heat_is_carried_cm-1": {"50%": 26, "90%": 228}, "percent_of_heat_by_frequency_cm-1": {"0 to 50": 67, "50 to 100": 11, "100 to 150": 5, "150 to 200": 4, "200 to 250": 4, "250 to 300": 1, "300 to 350": 2, "350 to 400": 0, "400 to 450": 1, "over 450": 4}, "percent_of_heat_by_branch": {"1": 24, "2": 28, "3": 9, "4": 1, "5": 1, "6": 1, "7 to 126": 35}, "modes_that_carry_the_most_heat": [{"branch": 2, "at": "q = (0, 1/5, 0)", "equivalent_wavevectors": 2, "frequency_cm-1": 17, "speed_km_per_s": 2.3, "lifetime_ps": 17, "percent_of_heat": 6.0}, {"branch": 2, "at": "q = (1/7, 0, 0)", "equivalent_wavevectors": 2, "frequency_cm-1": 16, "speed_km_per_s": 2.2, "lifetime_ps": 17, "percent_of_heat": 4.9}, {"branch": 2, "at": "q = (1/7, −1/5, 0)", "equivalent_wavevectors": 2, "frequency_cm-1": 18, "speed_km_per_s": 2.1, "lifetime_ps": 12, "percent_of_heat": 3.6}, {"branch": 1, "at": "q = (1/7, 0, −1/3)", "equivalent_wavevectors": 2, "frequency_cm-1": 15, "speed_km_per_s": 1.7, "lifetime_ps": 13, "percent_of_heat": 3.2}, {"branch": 1, "at": "q = (0, 1/5, 0)", "equivalent_wavevectors": 2, "frequency_cm-1": 14, "speed_km_per_s": 1.8, "lifetime_ps": 13, "percent_of_heat": 2.7}, {"branch": 1, "at": "q = (1/7, 0, 0)", "equivalent_wavevectors": 2, "frequency_cm-1": 12, "speed_km_per_s": 1.7, "lifetime_ps": 14, "percent_of_heat": 2.6}, {"branch": 1, "at": "q = (1/7, −1/5, 0)", "equivalent_wavevectors": 2, "frequency_cm-1": 14, "speed_km_per_s": 1.8, "lifetime_ps": 12, "percent_of_heat": 2.5}, {"branch": 2, "at": "q = (1/7, 0, −1/3)", "equivalent_wavevectors": 2, "frequency_cm-1": 19, "speed_km_per_s": 1.8, "lifetime_ps": 8.1, "percent_of_heat": 2.2}], "heat_capacity_weighted_anharmonic_linewidth_percent_of_frequency": 5.9, "that_linewidth_without_four_phonon_scattering_percent": 3.5, "cubic_forces_at_classical_thermal_displacements_percent_of_harmonic": 14, "four_phonon_percent_of_heat_carrying_phonons_scattering": 30, "tunnelling_percent_of_conductivity": 56}, "structure": {"cell": {"a": 7.362, "b": 9.693, "c": 11.698, "alpha": 98.72, "beta": 105.05, "gamma": 109.04}, "sites": [["Cs", "2i", 0.0213, 0.1328, 0.2084], ["Cs", "2i", 0.3687, 0.6242, 0.5828], ["Sb", "2i", 0.0715, 0.4047, 0.8105], ["Sb", "2i", 0.3723, 0.1243, 0.6326], ["Sb", "2i", 0.4902, 0.7339, 0.9571], ["P", "2i", 0.0232, 0.2163, 0.5406], ["P", "2i", 0.3317, 0.5321, 0.1659], ["P", "2i", 0.3928, 0.9531, 0.1454], ["O", "2i", 0.0107, 0.3534, 0.6237], ["O", "2i", 0.0937, 0.1192, 0.6267], ["O", "2i", 0.1693, 0.535, 0.23], ["O", "2i", 0.1821, 0.2711, 0.4804], ["O", "2i", 0.193, 0.8765, 0.5479], ["O", "2i", 0.2457, 0.8886, 0.2095], ["O", "2i", 0.2469, 0.6104, 0.8159], ["O", "2i", 0.2675, 0.5621, 0.0398], ["O", "2i", 0.3329, 0.8695, 0.0092], ["O", "2i", 0.3493, 0.3797, 0.1606], ["O", "2i", 0.3947, 0.0532, 0.7867], ["O", "2i", 0.4295, 0.1218, 0.1533], ["O", "2i", 0.4612, 0.3428, 0.7514]], "relaxed_in": "r²SCAN", "starting_structure": "a measured one from the Crystallography Open Database"}, "ground_state": {"method": "r²SCAN", "program": "dft", "energy_above_hull_meV_per_atom": 0, "magnetic_order": "none"}, "notes_on_the_results": {"notes": ["The direction of the lowest principal value lies 21° from c.", "The conductivity would be 23% higher without four-phonon scattering, and unchanged in the relaxation-time approximation.", "Our own correction for the longest sound waves, which phono3py's mesh samples poorly, gives 8% of the conductivity.", "The grains' walls are taken to scatter every phonon. The conductivity in grains includes 0.33 W/(m K) of tunnelling, which was calculated again with the walls' scattering added to the modes' widths. The values by axis within one grain include tunnelling.", "Tunnelling isn't calculated again for the mean values without four-phonon scattering and with one isotope of each element, but is held at 0.33 W/(m K).", "By the fitted force constants, the lowest optical mode at Γ is 37 cm⁻¹, with 74% of its kinetic energy on Cs (68% on Cs1), 13% on Sb and 10% on O; and the lowest mode of the waves that double the cell, at q = (1/2, 0, 1/2), is 16 cm⁻¹, with 39% of its kinetic energy on Sb (21% on Sb2 and 17% on Sb3), 26% on O, 22% on Cs (21% on Cs2) and 12% on P. Under 40 cm⁻¹ the fit can be off by tens of cm⁻¹, and can hide a weak instability. A mode can be low because its atoms are heavy, so these shares needn't show which atom is held most loosely.", "At 300 K its phonons are strongly damped. Heat then also shifts their frequencies, which is left out, and can change the value by a third or more.", "The widths and the four-phonon share may be too high, and the conductivity too low, since the crystal has stiff bonds, with phonons up to 1174 cm⁻¹, and where such bonds swing, as in a molecular ion, this method can overstate four-phonon scattering.", "In its harmonic spectrum, by frozen waves, a mode at Γ or on the zone's boundary is too soft, beside the calculation's noise, to be sure of its frequency or that it's real."]}, "run_times": {"this_property": ["Drawing of randomly displaced supercells: 10 s on 4 vCPUs (AMD EPYC).", "r²SCAN single point, 146 runs: from 7 s (126 atoms, 1 k-point) to 54 s (210 atoms, 4 k-points) on 16 vCPUs, summing to 43 min.", "r²SCAN DFPT permittivity and Born charges with their ground state (42 atoms, 18 k-points, further k-points of its own for the field's response): 1.8 min on 16 vCPUs (Intel Xeon).", "phono3py and FourPhonon, phonon Boltzmann transport with three-phonon scattering and randomly sampled four-phonon processes, after a fit of force constants to given forces (42 atoms, 105 three-phonon q-points): 82 min on 16 vCPUs (AMD EPYC).", "Together these used 34 vCPU-hours."]}}